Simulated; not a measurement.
{"formula": "NiTiO3", "space_group": "R-3", "property": "the optical frequencies, with the atoms that move in each", "method": {"name": "lattice dynamics at Γ, starting from the crystal as relaxed in LDA", "program": "our DFT code", "run_in": "LDA", "as_run": ["Our DFT code calculated the vibrations at Γ by perturbation theory in LDA, for the relaxed crystal, in its magnetic order."], "in_general": "The harmonic frequencies at the zone centre of the primitive cell are calculated in the ground state's own method and magnetic order, for a metal or an insulator. They leave out the longitudinal shift, anharmonicity and the rest of the zone, so they can't show that a crystal is stable. Against 15 or more crystals' measurements, r²SCAN's and HSE06's highest frequency was typically 2 or 3% off, more if soft. Our DFT code gives the force constants, or VASP the forces on displaced atoms, from which our own scripts take them. The scripts impose the crystal's symmetry and the acoustic sum rule, and find the modes."}, "notes": ["Our DFT code calculated the vibrations at Γ by perturbation theory in LDA, for the relaxed crystal, in its magnetic order."], "values": {"lowest_optical_vibration_at_Γ_in_cm⁻¹": 210, "highest_vibration_at_Γ_without_the_longitudinal_shift_in_cm⁻¹": 659}, "structure": {"cell": {"a": 4.947, "c": 13.335}, "sites": [["Ni", "6c", 0, 0, 0.1521], ["Ti", "6c", 0, 0, 0.3551], ["O", "18f", 0.0074, 0.6954, 0.2514]], "relaxed_in": "LDA", "starting_structure": "a measured one from the Crystallography Open Database"}, "notes_on_the_results": {"notes": ["Optical vibrations at Γ in cm⁻¹, each with the element that has the largest share of its kinetic energy: 210 (62% Ni), 225 (60% Ti), 241 (×2, 52% Ti), 246 (×2, 81% Ni), 287 (50% Ni), 293 (×2, 90% O), 327 (×2, 78% O), 348 (47% O), 351 (×2, 59% Ti), 394 (98% O), 428 (×2, 93% O), 449 (×2, 81% O), 486 (76% O), 486 (94% O), 541 (×2, 88% O), 603 (×2, 88% O), 634 (98% O), 659 (99% O). In a polar crystal these are the transverse frequencies.", "Each element's frequency in cm⁻¹, if one of its atoms moved in every primitive cell, all in step, with the other atoms held, as a root mean square over sites and directions: Ni 245, Ti 323 and O 455. The root mean square of all the frequencies at Γ, with the three acoustic ones as zero, is 396 cm⁻¹."]}, "run_times": {"this_calculation": ["Our DFT code, LDA DFPT Γ-point phonons with their ground state (20 atoms, 196 k-points, spin-polarised): 26 min on 16 vCPUs (Intel Xeon)."]}}